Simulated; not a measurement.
{"formula": "K2Mn2US6", "space_group": "C2/m", "property": "Bader charges", "method": {"name": "r²SCAN, with Bader's analysis of the density", "program": "our DFT code", "known_error": "In our tests on over 100 crystals, our DFT code's and VASP's mean charges of an element differed by 0.01 e in the median, and by about 0.3 e at most, in perchlorates, where our DFT code's match a calculation with all the electrons."}, "notes": ["A Bader charge is not an oxidation state: in a salt it's usually smaller, and in an alloy it also counts how the atoms share the space.", "Our own script averages the atoms' charges, and gives any maximum of the density on a bond between two like atoms of a non-metal or metalloid to those atoms.", "Electrons between the atoms, as in an electride, count as an atom's unless the density has a maximum there.", "The values leave out spin–orbit coupling.", "The remaining notes are on the crystal's structure and ground state.", "A partly filled 5f shell has several states in r²SCAN, and a calculation can end in one that is up to 0.1 eV per atom above the lowest, with another gap and another ranking of the magnetic orders.", "The ground state's moments on uranium are the spins alone, without the orbital moments that spin–orbit coupling brings. The real moments on uranium, and their order, may be quite different, or they may vanish.", "r²SCAN puts the filled 5f levels of uranium too high and the empty ones too low, which can close a gap, and then makes its magnetic order unreliable.", "r²SCAN can give a metal moments that are too large, or that the real one lacks, and can choose the wrong order."], "caution": "The crystal's structure or ground state is in some doubt; see the notes after the results.", "values": {"mean_charges_e": {"K": 0.82, "Mn": 1.33, "U": 2.17, "S": -1.08}, "mean_basin_volumes_Å3": {"K": 21.7, "Mn": 11.1, "U": 18.2, "S": 30.0}}, "structure": {"cell": {"a": 6.596, "b": 10.974, "c": 7.908, "beta": 107.33}, "sites": [["K", "4g", 0, 0.1652, 0], ["Mn", "4h", 0, 0.3314, 0.5], ["U", "2c", 0, 0, 0.5], ["S", "4i", 0.2869, 0, 0.3205], ["S", "8j", 0.2219, 0.1745, 0.6917]], "relaxed_in": "r²SCAN", "starting_structure": "a calculated one from the Alexandria database"}, "ground_state": {"method": "r²SCAN", "program": "our DFT code", "energy_above_hull_meV_per_atom": 3, "magnetic_order": "ferromagnetic", "kind_of_order_is_decided_in_this_method": false}, "notes_on_the_results": {"notes": ["The basins leave out 4% of the cell, where the density is under 0.001 electrons per bohr³.", "The remaining notes are on the crystal's structure and ground state.", "The magnetic order is undecided, since the lowest states are too close to rank with confidence.", "The ground state's bands, in r²SCAN, touch or overlap only slightly, and that functional can close a real gap."]}, "run_times": {"this_property": ["Our DFT code, r²SCAN single point with Bader charges (11 atoms, 384 k-points, spin-polarised): 2.2 min on 16 vCPUs (Intel Xeon)."]}}